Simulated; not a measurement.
{"formula": "C10H16Cl2Si2", "space_group": "P2_1/c", "property": "effective masses", "method": {"name": "r²SCAN+rVV10 without spin–orbit coupling or phonons, as the bare bands' conductivity masses, averaged over each edge's carriers at 300 K", "program": "The DFT code and BoltzTraP2 26.3.1"}, "notes": ["A carrier's mass is the harmonic mean over directions.", "The distance to the next band is the least at one k-point, among the states within 0.1 eV of the edge.", "A density-of-states mass gives the effective density of states at 300 K, and can lie under the conductivity mass where a band isn't parabolic.", "Coordinates of k are in the reciprocal axes of the conventional cell.", "The remaining notes are on the crystal's structure and ground state.", "In a crystal of molecules, the gap in r²SCAN+rVV10 was typically 35 to 45% narrower than by G₀W₀ in our tests."], "structure": {"cell": {"a": 6.351, "b": 10.115, "c": 11.491, "beta": 117.14}, "sites": [["Si", "4e", 0.1023, 0.2176, 0.2316], ["C", "4e", 0.0415, 0.0949, 0.0988], ["C", "4e", 0.1642, 0.7542, 0.248], ["C", "4e", 0.1852, 0.5436, 0.4774], ["C", "4e", 0.2257, 0.0494, 0.0743], ["C", "4e", 0.3543, 0.1637, 0.3869], ["H", "4e", 0.1216, 0.6749, 0.6688], ["H", "4e", 0.2249, 0.6633, 0.2214], ["H", "4e", 0.3085, 0.7047, 0.8361], ["H", "4e", 0.3324, 0.5771, 0.4615], ["H", "4e", 0.3123, 0.0684, 0.4163], ["H", "4e", 0.4042, 0.086, 0.1329], ["H", "4e", 0.3819, 0.235, 0.4639], ["H", "4e", 0.5186, 0.1537, 0.3791], ["Cl", "4e", 0.2029, 0.1079, 0.6718]], "relaxed_in": "r²SCAN+rVV10", "starting_structure": "a measured one from the Crystallography Open Database"}, "values": {"electron_mass_mₑ": 15, "electron_masses_by_direction_mₑ": {"at 24° from [101]": 11, "along b": 12, "at 11° from [10−1]": 42}, "electron_density_of_states_mass_mₑ": 15, "effective_density_of_conduction_states_at_300_K_per_cm3": 1.5e+21, "conduction_bottom_at": "zone-boundary point k = (0.5, 0, 0)", "distance_to_the_next_conduction_band_eV": 0.0, "hole_mass_mₑ": 5.8, "hole_masses_by_direction_mₑ": {"along b": 4.2, "at 8° from the normal to the ab plane": 5.1, "at 8° from a": 12}, "hole_density_of_states_mass_mₑ": 4.4, "effective_density_of_valence_states_at_300_K_per_cm3": 2.3e+20, "valence_top_at": "Γ", "distance_to_the_next_valence_band_eV": 0.01}, "ground_state": {"method": "r²SCAN+rVV10", "program": "dft", "energy_above_hull_meV_per_atom": 70, "magnetic_order": "none"}, "notes_on_the_results": {"on_the_method": {"known_error": "We have no test on crystals of molecules or on bands as narrow as its electrons' and holes', whose masses depend strongly on the functional, and whose real carriers often hop as small polarons."}}, "run_times": {"this_property": ["r²SCAN+rVV10 single point with band energies, 6 runs (60 atoms, 16 k-points): from 7 s (bands at 1 k-point) to 57 s (bands at 320 k-points) on 16 vCPUs (AMD EPYC), summing to 3.0 min.", "BoltzTraP2, band interpolation and Boltzmann transport (60 atoms, 8 bands, 383 irreducible k-points): 3 s on 4 vCPUs (AMD EPYC).", "Together these used 49 vCPU-minutes."]}}